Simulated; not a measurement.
{"fragment": "HCOOH", "formula": "CH2O2", "covered_by": "acac*, 3 in the cell, or 1.6 a nm²", "abbreviations": {"acac": "acetylacetonate, C5H7O2"}, "face": "Ir(211)", "about": "Part of a network of reactions for the thermal atomic layer deposition of Ir on itself. The slab was cut from the crystal at rev-vdW-DF2's lattice (a = 3.859 Å), and is 8.5 Å thick, with its lowest 50% of atoms held. It has (111) terraces three atoms wide, between (100) steps. In rev-vdW-DF2's tests of this slab with Cl, CO and an adatom, a finer k-mesh than the energies' moved an energy of adsorption by up to 0.008 eV (0.4%), a wider cell (where the site was the same) by 0.009 eV (0.5%), and more held layers by 0.02 eV (1.2%), where the percentages are of those energies' mean size.", "method": "Plane-wave PAW DFT in our DFT code. rev-vdW-DF2 made the structures and vibrations, from starts that learned potentials proposed, and r²SCAN+rVV10, optB88-vdW and RPBE are single points on those structures. optB88-vdW is close kin to rev-vdW-DF2, so their agreement shows little. RPBE has no dispersion, so it binds large fragments too weakly, to the slab and to each other. A star marks what is adsorbed. Energies are electronic, with no zero-point energy unless they say so. PET-MAD ran with D3 dispersion. The slab is Ir120, with its lowest 60 atoms held, in a cell of 1.82 nm² by 27.5 Å, with a dipole correction. Its k-mesh is 2×2 shifted for structures and 2×2 shifted for energies, which are extrapolated from a Gaussian smearing of 0.2 eV. Each energy had a search for lower electronic states. rev-vdW-DF2's also tested for a magnet, and the other methods have spin only where it found one. In a bond or a structure the slab's atoms are marked (s) and the layer's (l), and z is from the slab's highest atom under the layer alone. Atoms count as bonded within 1.22 times the sum of their covalent radii plus 0.1 Å, and hollows of different stacking aren't told apart. Wavenumbers are with the slab held still, so by the reduced mass the stretch of a bond to one of its atoms is too low, by up to about half where that atom is much the lighter. The layer is held still too, so the stretch of a heavy atom's bond to one of its light atoms can be several times too low. The layer's copies are spectators, and whatever the equation names is added to them. Every structure has that same count, which stay whole on the slab but are arranged anew, and its energy is taken against the layer alone, as its own search arranged it, which needn't be the lowest way. What is added can squeeze the spectators into the rest of a small cell, which can cost more than on a wide face at this coverage. Only a metal atom that is added, bare or in a complex, may bond to spectators, and not if one of its ligands is their like. Any other bond to one counts as another species, and so as another step. Whether such a layer would form, or last at a process's temperature, isn't tested here.", "the_layer_alone_in_rev-vdW-DF2": {"copies_by_their_bonds": {"C to 1 Ir (×2); O to 1 Ir (×2)": 2, "C to 1 Ir (×3); O to 1 Ir (×2)": 1}}, "known_errors": ["Against 9 binding energies of H, O and small molecules on Ru, Rh and Ir, derived from measurements, the mean absolute error was 0.33 eV (29% of the mean size) in rev-vdW-DF2, 0.49 (43%) in r²SCAN+rVV10, 0.33 (29%) in optB88-vdW and 0.29 (25%) in RPBE. In rev-vdW-DF2, all of them were too strong. RPBE's error is mostly that of NH₃ and two alkanes, which it binds too weakly or not at all. In rev-vdW-DF2, 7 differences between them of over 0.2 eV (0.61 on average) were 25% off, and 100% had the right sign. So rev-vdW-DF2 missed our pass mark (0.2 eV and 25%, with differences under 50% off and 85% right in sign). Trends between faces are barely tested. No measured case had a halogen, a precursor or a large ligand, or was on Mo or a compound.", "That check is of clean faces. Among spectators only two values were checked, water's binding among O on Ru and CO's barrier to burning among O on Rh (with 0.44 of a layer, against the measured 0.5), and the mean absolute error was 0.18 eV (20% of the mean size) in rev-vdW-DF2, 0.33 (37%) in r²SCAN+rVV10, 0.18 (21%) in optB88-vdW and 0.27 (30%) in RPBE. These are too few for a pass.", "A lower arrangement may exist. A fragment that is no step's reactant has seldom had such a start.", "Of 161 random states and tops on covered faces, a search twice as long from another seed found one lower by over 0.1 eV for 29 (18%), by 1.12 eV at most, and only a higher one for 25. It found one for 1 of the 2 that had none.", "In 14 random cases with no spin in the narrower cells, VASP's r²SCAN+rVV10 gave the saddles' heights over their two ends within 0.008 eV of this program's on average (1.0% of their mean size), and 0.04 eV at worst."], "search": "The learned potential PET-MAD relaxed 66 starts, and then 32 changes to the lowest. Some were set aside, as it broke up (6 starts). Another learned potential relaxed the lowest again. DFT relaxed 4 of the proposed structures.", "reaction": "HCOOH(g) → HCOOH*", "its_energy_eV": {"covered": {"rev-vdW-DF2": -0.99, "r²SCAN+rVV10": -1.22, "optB88-vdW": -1.04, "RPBE": -0.27, "range": "0.95 eV, 108% of their mean size (0.23 eV without RPBE)", "signs": "agree"}, "clean": {"rev-vdW-DF2": -1.11, "r²SCAN+rVV10": -1.35, "optB88-vdW": -1.12, "RPBE": -0.47}}, "rise_from_the_clean_face_eV": {"rev-vdW-DF2": 0.12, "r²SCAN+rVV10": 0.13, "optB88-vdW": 0.08, "RPBE": 0.2, "range": "0.12 eV, 91% of their mean size (0.05 eV without RPBE)", "signs": "agree"}, "in_rev-vdW-DF2": {"bonded": "O to 1 Ir", "bonded_on_the_clean_face": "O to 1 Ir", "bonds_to_the_slab_Å": {"O1–Ir(s)": [2.14]}, "own_bonds_Å": {"O1–C2": 1.24, "C2–H3": 1.1, "C2–O4": 1.3, "O4–H5": 1.02}, "bader_charge_e": 0.01, "bader_charges_e": {"O1": -1.09, "C2": 1.56, "H3": 0.1, "O4": -1.1, "H5": 0.54}, "work_function_eV": {"the_layer_alone": 4.24, "with_it": 4.0}, "wavenumbers_cm-1": "43 69 86 167 289 294 679 703 950 1177 1317 1347 1586 2798 3033", "to_the_nearest_spectators_Å": ["O4–H(l) 2.59", "C2–O(l) 3.15", "O1–H(l) 5.40"], "structure_Å": "O1 0.00 0.00 2.07; C2 -0.82 -0.48 2.87; H3 -0.56 -0.53 3.94; O4 -2.00 -0.93 2.59; H5 -2.13 -0.90 1.57; Ir(s) -0.40 0.09 -0.03; H(l) -4.33 -1.93 2.06; O(l) 0.30 -3.26 1.92; H(l) 4.31 3.25 2.29"}, "notes": ["Some of the clean face's values are from a cell of another width."], "run_times": ["a search for a fragment's layers with the learned potential PET-MAD (260 atoms): 10,130 s on 16 vCPUs (AMD EPYC).", "anneals by molecular dynamics, and relaxations with a learned potential, and not DFT (162 atoms): 131 s on one shared H100.", "relaxations with a learned potential, and not DFT, 2 runs (162 to 167 atoms): 2 to 3 s each on one shared H100.", "rev-vdW-DF2 relaxation of a slab in our DFT code, 9 runs (162 to 167 atoms): 648 to 1,694 s each on 16 vCPUs (AMD EPYC, Intel Xeon).", "rev-vdW-DF2 single point on a slab in our DFT code, with a search for lower electronic states, 6 runs (162 to 167 atoms): 87 to 1,807 s each on 16 vCPUs (AMD EPYC, Intel Xeon).", "a search for a fragment's poses with the learned potential PET-MAD (125 atoms): 1,403 s on 16 vCPUs (Intel Xeon).", "a search for a fragment's poses among spectators with the learned potential PET-MAD (167 atoms): 874 s on 16 vCPUs (Intel Xeon).", "r²SCAN+rVV10 single point on a slab in our DFT code, with a search for lower electronic states, 3 runs (162 to 167 atoms): 308 to 373 s each on 16 vCPUs (AMD EPYC).", "optB88-vdW single point on a slab in our DFT code, with a search for lower electronic states, 3 runs (162 to 167 atoms): 102 to 160 s each on 16 vCPUs (AMD EPYC, Intel Xeon).", "RPBE single point on a slab in our DFT code, with a search for lower electronic states, 3 runs (162 to 167 atoms): 83 to 119 s each on 16 vCPUs (AMD EPYC).", "rev-vdW-DF2 force constants of an adsorbate by finite differences in our DFT code (167 atoms): 1,823 s on 16 vCPUs (AMD EPYC)."]}